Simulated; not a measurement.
{"formula": "TiCuAu", "space_group": "I4mm", "property": "altermagnetism and spin splitting", "method": {"name": "r²SCAN", "program": "dft", "known_error": "Its classing of a given order agreed with a second analysis for all 137 antiferromagnets in our tests, so it is as sure as the calculated order and structure."}, "notes": ["The values leave out spin–orbit coupling.", "The remaining notes are on the crystal's structure and ground state.", "r²SCAN can give a metal moments that are too large, or that the real one lacks, and can choose the wrong order."], "values": {"is_altermagnet": false, "largest_spin_moment_within_a_sphere_μB": 0.58}, "structure": {"cell": {"a": 3.29, "c": 8.341}, "sites": [["Ti", "2a", 0, 0, 0], ["Cu", "2a", 0, 0, 0.3389], ["Au", "2a", 0, 0, 0.6751]], "relaxed_in": "r²SCAN", "starting_structure": "a calculated one from the Alexandria database"}, "ground_state": {"method": "r²SCAN", "program": "dft", "energy_above_hull_meV_per_atom": 0, "magnetic_order": "antiferromagnetic"}, "notes_on_the_results": {"notes": ["In the calculated order, spins are parallel out to 4.65 Å, and opposed in all of the Ti–Ti pairs at 4.78 Å and in none at 6.58 Å. The real crystal's pattern can be another.", "It isn't an altermagnet, since a translation takes one spin's atoms to the other's, which makes the two spins' bands the same at every k-point. None of the orders that were searched is one."]}}